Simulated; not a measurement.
{"formula": "HfTaCN", "space_group": "R3m", "property": "relaxed structure and formation energy", "method": {"name": "r²SCAN", "program": "dft", "known_error": "On compounds other than oxides and halides in our tests, it missed measured formation enthalpies by 0.06 eV per atom and volumes by 1.6% on average. Its competing phases and elements may have used any of our builds. Put on one zero, their energies agreed within 0.13 meV per atom in nine of ten, but about one magnetic run in fifty ended in another state."}, "notes": ["A learned potential took the relaxation's first steps, and DFT finished it. No distortion of lower symmetry was looked for, except any that an order of spins or orbitals brings, so the crystal may be unstable against one.", "The values with spin–orbit coupling rest on a further run, with no atom moved. All the others leave it out.", "The hull is built from a list of measured and predicted phases of these elements, in the same method. Most of those were relaxed by a learned potential and then loosely by DFT, which in a few left the potential's cell as it was.", "In our tests the cohesive energies of 22 transition metals missed by 0.4 eV per atom on average, and a compound carries its elements' errors in proportion.", "The states at the Fermi level are averaged over about 0.1 eV.", "Our list of phases has no other structure of this formula, so none was compared.", "The relaxed crystal is itself among the listed phases, one from the Materials Project."], "structure": {"cell": {"a": 3.18, "c": 15.665}, "sites": [["Hf", "3a", 0, 0, 0], ["Ta", "3a", 0, 0, 0.4933], ["C", "3a", 0, 0, 0.7495], ["N", "3a", 0, 0, 0.245]], "relaxed_in": "r²SCAN", "before_relaxation": {"source": "a calculated one from the Materials Project", "space_group": "R3m", "cell": {"a": 3.194, "c": 15.716}, "sites": [["Hf", "3a", 0, 0, 0], ["Ta", "3a", 0, 0, 0.4934], ["C", "3a", 0, 0, 0.7496], ["N", "3a", 0, 0, 0.2453]]}}, "values": {"formation_energy_eV_per_atom": -1.238, "energy_above_hull_meV_per_atom": 65, "cohesive_energy_eV_per_atom": 7.92, "band_gap_eV": 0.0, "states_at_fermi_level_per_eV_per_atom": 0.29, "unenhanced_sommerfeld_coefficient_mJ_per_K2_per_mol_of_atoms": 0.67, "density_g_per_cm3": 14.0, "volume_Å3_per_atom": 11.43, "magnetic_order": "none", "formation_energy_with_spin_orbit_eV_per_atom": -1.232, "band_gap_with_spin_orbit_eV": 0.0, "states_at_fermi_level_with_spin_orbit_per_eV_per_atom": 0.29, "dimensions_of_bonding": 3, "is_polar": true, "nearest_neighbours_Å": {"Ta–C": 2.2, "Hf–C": 2.25, "Ta–N": 2.27}, "neighbours": {"Hf": "3 C at 2.25 Å, 3 N at 2.30 Å, 6 Ta (3 at 3.11 and 3 at 3.28 Å) and 6 Hf at 3.18 Å [HfC₃N₃ octahedron]", "Ta": "3 C at 2.20 Å, 3 N at 2.27 Å, 6 Hf (3 at 3.11 and 3 at 3.28 Å) and 6 Ta at 3.18 Å [TaC₃N₃ octahedron]", "C": "3 Ta at 2.20 Å and 3 Hf at 2.25 Å", "N": "3 Ta at 2.27 Å and 3 Hf at 2.30 Å"}, "lowest_mixture_of_other_formulas": [{"formula": "TaC", "space_group": "Fm-3m", "share_of_atoms": 0.5, "formation_energy_eV_per_atom": -0.688, "structure_is_from": "the Materials Project"}, {"formula": "HfN", "space_group": "P6_3/mmc", "share_of_atoms": 0.5, "formation_energy_eV_per_atom": -1.918, "structure_is_from": "OQMD"}], "energy_above_that_mixture_meV_per_atom": 65}, "notes_on_the_results": {"notes": ["Through its 3 C and 3 N, Hf shares edges with 6 Hf and 6 Ta, and corners with 6 Ta. Through its 3 C and 3 N, Ta shares edges with 6 Hf and 6 Ta, and corners with 6 Hf.", "The formation energy is relative to hcp Hf, bcc Ta, graphite and N₂ molecules.", "The HfN in the mixture lies 39 meV per atom below a measured form, which is in space group Fm-3m (COD 1539063).", "No lower state came from starting with parallel spins.", "Its electrons could fill whole bands, but these overlap the next by at least 1.87 eV."]}, "run_times": {"relaxation_and_ground_state": ["The learned potential PET-MAD, first guess at the structure, which DFT may not use (4 atoms): 10 s on 4 vCPUs (AMD EPYC).", "r²SCAN single point, 4 runs (4 atoms): from 5 s (864 k-points, light settings) to 10 s (864 k-points, spin-polarised, light settings) on 4 vCPUs (AMD EPYC), summing to 30 s.", "r²SCAN relaxation (4 atoms, 864 k-points, 7 steps): 14 s on 4 vCPUs (AMD EPYC).", "r²SCAN relaxation (4 atoms, 5,324 k-points, 6 steps): 17 s on 16 vCPUs (AMD EPYC).", "r²SCAN single point with band energies (4 atoms, 864 k-points, bands at 522 k-points): 16 s on 4 vCPUs (AMD EPYC).", "r²SCAN single point with density of states (4 atoms, 2,916 k-points): 17 s on 4 vCPUs (AMD EPYC).", "r²SCAN+SOC single point with density of states (4 atoms, 2,916 k-points): 25 s on 16 vCPUs (AMD EPYC).", "Together these used 17 vCPU-minutes."]}}